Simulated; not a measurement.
{"formula": "PrLuO3", "space_group": "Pnma", "property": "band gap", "method": {"name": "HSE06, without phonons or spin–orbit coupling", "program": "our DFT code"}, "notes": ["Real 4f levels can lie within the gap, and absorb light below it.", "The remaining notes are on the crystal's structure and ground state.", "Pr is calculated as trivalent, with its 4f electrons held in the core, so their moment and levels are left out. Its PAW file is pslibrary's, regenerated with an added f projector that was set by agreement with VASP.", "Pr's filled 4f level can really lie above the anions' bands, and narrow the gap greatly. Pr₂O₃'s measured optical gap is 3.9 eV (quoted by Boust et al., arXiv:2110.00400), while in our test HSE06 gave 5.3 with Pr's 4f shell frozen."], "values": {"band_gap_eV": 6.17, "gap_type": "direct", "valence_top_at": "Γ", "conduction_bottom_at": "Γ", "least_direct_gap_eV": 6.17}, "structure": {"cell": {"a": 6.007, "b": 8.342, "c": 5.759}, "sites": [["Pr", "4c", 0.0555, 0.25, 0.482], ["Lu", "4a", 0, 0, 0], ["O", "4c", 0.4463, 0.25, 0.6249], ["O", "8d", 0.1967, 0.5664, 0.6943]], "relaxed_in": "r²SCAN", "starting_structure": "a calculated one from the Materials Project"}, "ground_state": {"method": "r²SCAN", "program": "our DFT code", "energy_above_hull_meV_per_atom": 0, "band_gap_eV": 4.98, "magnetic_order_without_4f_moments": "none"}, "notes_on_the_results": {"on_the_method": {"known_error": "In our tests on 19 crystals other than halides to which it gave over 6 eV, HSE06 missed the measured gap, mostly an edge of absorption, by 0.65 eV on average, and was usually too narrow."}}, "run_times": {"this_property": ["Our DFT code, HSE06 single point with band energies (20 atoms, 24 k-points, bands at 6 k-points): 3.0 min on 16 vCPUs (AMD EPYC)."]}}